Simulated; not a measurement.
{"formula": "Li3P", "space_group": "P6_3/mmc", "property": "effective masses", "method": {"name": "r²SCAN without spin–orbit coupling or phonons, as the bare bands' conductivity masses, averaged over each edge's carriers at 300 K", "program": "The DFT code and BoltzTraP2 26.3.1", "known_error": "In our tests against HSE06 with spin–orbit coupling, r²SCAN's mean masses were 8% off for the electrons of 12 semiconductors and 13% off for the holes of nine, which were mostly too light."}, "notes": ["A carrier's mass is the harmonic mean over directions.", "The distance to the next band is the least at one k-point, among the states within 0.1 eV of the edge."], "caution": "The crystal's structure or ground state is in some doubt; see the notes after the results.", "values": {"electron_mass_mₑ": 0.32, "electron_masses_by_direction_mₑ": {"in the ab plane": 0.37, "along c": 0.25}, "electron_density_of_states_mass_mₑ": 0.51, "effective_density_of_conduction_states_at_300_K_per_cm3": 9e+18, "conduction_bottom_at": "K", "distance_to_the_next_conduction_band_eV": 4.28, "hole_mass_mₑ": 1.1, "hole_masses_by_direction_mₑ": {"in the ab plane": 0.83, "along c": 2.4}, "hole_density_of_states_mass_mₑ": 2.0, "effective_density_of_valence_states_at_300_K_per_cm3": 7.1e+19, "valence_top_at": "Γ", "distance_to_the_next_valence_band_eV": 0.0}, "structure": {"cell": {"a": 4.229, "c": 7.557}, "sites": [["Li", "2b", 0, 0, 0.25], ["Li", "4f", "1/3", "2/3", 0.5843], ["P", "2c", "1/3", "2/3", 0.25]], "relaxed_in": "r²SCAN", "starting_structure": "a measured one from the Crystallography Open Database"}, "ground_state": {"method": "r²SCAN", "program": "dft", "energy_above_hull_meV_per_atom": 0, "magnetic_order": "none"}, "notes_on_the_results": {"notes": ["Two bands meet at the valence top.", "The remaining notes are on the crystal's structure and ground state.", "Learned potentials relaxed some other structures of this formula and put them higher, and DFT didn't calculate them, so one may still be lower.", "At its size, the gap in r²SCAN is typically 20 to 40% too narrow, by our tests, and can be under half the real one."]}, "run_times": {"this_property": ["r²SCAN single point with band energies, 4 runs (8 atoms, 108 k-points): from 4 s (bands at 56 k-points) to 7 s (bands at 121 k-points) on 4 vCPUs, summing to 21 s.", "r²SCAN single point with band energies, 2 runs (8 atoms, 108 k-points, bands at 320 k-points): 5 to 6 s each on 16 vCPUs (AMD EPYC).", "BoltzTraP2, band interpolation and Boltzmann transport (8 atoms, 5 bands, 293 irreducible k-points): 28 s on 4 vCPUs (AMD EPYC).", "Together these used 6.2 vCPU-minutes."]}}